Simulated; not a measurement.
{"formula": "ThAl4C4", "space_group": "I4/m", "property": "band gap under pressure", "method": {"name": "r²SCAN, from cells of slightly less and more volume with the shape and atoms relaxed, at 0 K", "program": "dft", "known_error": "In our tests of r²SCAN on nine mostly stiff crystals without moments, the gap's dE/d ln V was on average 1.0 eV from the measured one and its dE/dP 7 meV per GPa, though a soft crystal's error per GPa can be many times that."}, "notes": ["The slopes leave out spin–orbit coupling, which can change them."], "caution": "Some of these results are doubtful; see the notes after them.", "values": {"gap_slope_with_pressure_meV_per_GPa": -3.2, "gap_slope_with_log_volume_eV": 0.56, "least_direct_gap_slope_with_log_volume_eV": 0.1, "hydrostatic_bulk_modulus_GPa": 172}, "structure": {"cell": {"a": 8.223, "c": 3.333}, "sites": [["Th", "2a", 0, 0, 0], ["Al", "8h", 0.1798, 0.3584, 0], ["C", "8h", 0.2475, 0.5892, 0]], "relaxed_in": "r²SCAN", "starting_structure": "a calculated one from the Materials Project"}, "ground_state": {"method": "r²SCAN", "program": "dft", "energy_above_hull_meV_per_atom": 0, "band_gap_eV": 0.18, "band_gap_with_spin_orbit_eV": 0.13, "magnetic_order": "none"}, "notes_on_the_results": {"notes": ["With 1% less and more volume (steps of 0.01 in ln V), and the shape and atoms relaxed, the pressure changes by +1.75 and −1.68 GPa, which is a bulk modulus of 172 GPa. Each 1% of volume changes a by 0.35% and c by 0.30%.", "The r²SCAN gap changes by −6 meV when squeezed and by +5 meV when stretched, so dE/d ln V is 0.56 eV and dE/dP is −3.2 meV per GPa.", "The least direct gap changes by −1 meV when squeezed and by +1 meV when stretched, so its dE/d ln V is 0.10 eV and its dE/dP is −0.6 meV per GPa.", "A slope of under 1 eV in the volume is within the method's error, so even its sign is unsure.", "The remaining notes are on the crystal's structure and ground state.", "In r²SCAN, a gap as narrow as this crystal's is often half the real one, or less."]}, "run_times": {"this_property": ["r²SCAN relaxation in a fixed cell, 5 runs (9 atoms, 375 k-points): from 7 s (2 steps) to 11 s (4 steps) on 16 vCPUs (AMD EPYC), summing to 43 s.", "r²SCAN single point with band energies, 3 runs (9 atoms, 192 k-points, bands at 169 k-points): 10 to 13 s each on 4 vCPUs (AMD EPYC), summing to 33 s.", "Together these used 14 vCPU-minutes."]}}